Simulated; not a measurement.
{"formula": "Pd9Cu2Sb", "space_group": "P4/mmm", "property": "electric field gradients and quadrupole couplings", "method": {"name": "r²SCAN", "program": "dft", "known_error": "In our tests on 74 crystals, 83 quadrupole couplings of various elements lay typically 10% from the measured ones, and within 25% four times in five, though small ones can be far off."}, "notes": ["Spin–orbit coupling is left out, which can move the gradients at and beside Sb. In our tests it moved some heavy elements' by next to nothing, and Bi's in Bi₂Se₃ by over half."], "caution": "Some of these results are doubtful; see the notes after them.", "values": {"sites": null}, "structure": {"cell": {"a": 3.979, "c": 11.25}, "sites": [["Pd", "1a", 0, 0, 0], ["Pd", "2e", 0, 0.5, 0.5], ["Pd", "2g", 0, 0, 0.3386], ["Pd", "4i", 0, 0.5, 0.1755], ["Cu", "2h", 0.5, 0.5, 0.3409], ["Sb", "1c", 0.5, 0.5, 0]], "relaxed_in": "r²SCAN", "starting_structure": "a calculated one from the Alexandria database"}, "ground_state": {"method": "r²SCAN", "program": "dft", "energy_above_hull_meV_per_atom": 38, "magnetic_order": "none"}, "notes_on_the_results": {"notes": ["The gradients are for atoms at rest. Vzz is the tensor's principal value of largest size, in 10²¹ V/m², and η its asymmetry. C_Q is the size of eQVzz/h, for ⁶³Cu, which has spin 3/2 and Q = −220 mb (Stone, IAEA, INDC(NDS)-0833, 2021). A site's number counts its element's sites in the structure's order. None is given as a value, since a gradient at Cu didn't settle.", "The gradient at Cu didn't settle, since its Vzz of about +0.19 changes by 0.07 on a coarser mesh of k-points.", "Vzz at other sites: Pd1 −6.91, Pd2 −2.77, Pd3 +1.99, Pd4 −4.85, Sb −1.83.", "At another element's site that isn't called unsure, a coarser mesh of k-points may change the gradient by up to a quarter, or by 0.04 × 10²¹ V/m² where it is small."]}, "run_times": {"this_property": ["r²SCAN single point with electric field gradients (12 atoms, 1,024 k-points): 23 s on 16 vCPUs (Intel Xeon).", "r²SCAN single point with electric field gradients (12 atoms, 486 k-points): 46 s on 4 vCPUs (Intel Xeon).", "Together these used 9.2 vCPU-minutes."]}}